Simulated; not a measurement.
{"step": "HCN* → CN* + H*", "face": "NiAl(100)", "about": "Part of a network of reactions for the thermal atomic layer deposition of NiAl on itself. The slab was cut from the crystal at rev-vdW-DF2's lattice (a = 2.881 Å), and is 8.6 Å thick, with its lowest 57% of atoms held and Al outermost. In rev-vdW-DF2 its surface energy is 26% above that of the lowest face that was tried, (110), at chemical potentials midway between those of the film's equilibria with its two neighbouring solids. In rev-vdW-DF2's tests of this slab with Cl, CO and an adatom, a finer k-mesh than the energies' moved an energy of adsorption by up to 0.02 eV (1.4%), a wider cell (where the site was the same) by 0.007 eV (0.4%), and more held layers by 0.03 eV (1.9%), where the percentages are of those energies' mean size.", "method": "Plane-wave PAW DFT in our DFT code. rev-vdW-DF2 made the structures and vibrations, from starts that learned potentials proposed, and r²SCAN+rVV10, optB88-vdW and RPBE are single points on those structures. optB88-vdW is close kin to rev-vdW-DF2, so their agreement shows little, and RPBE has no dispersion, so it binds large fragments too weakly. A star marks what is adsorbed. Each fragment is alone in its cell on a clean face, where a film that grows is crowded and rough. Energies are electronic, with no zero-point energy unless they say so. The slab is Al48Ni36, with its lowest 48 atoms held, in a cell of 1.00 nm² by 25 Å, with a dipole correction. Its k-mesh is 2×2 shifted for structures and 3×3 shifted for energies, which are extrapolated from a Gaussian smearing of 0.2 eV. Each energy had a search for lower electronic states. rev-vdW-DF2's also tested for a magnet, and the other methods have spin only where it found one. Wavenumbers are with the slab held still, so by the reduced mass the stretch of a bond to one of its atoms is too low, by up to about half where that atom is much the lighter. Reactants and products are each at their lowest found, and apart, from runs that aren't among those timed here. Free molecules and solids were relaxed in rev-vdW-DF2 too, in cells and meshes of their own, and each method has one cutoff for them and the slab. Atoms count as bonded within 1.22 times the sum of their covalent radii plus 0.1 Å, and hollows of different stacking aren't told apart.", "search": "The learned potential PET-MAD began 18 scans and 40 guesses with the bonds half made, and refined the lowest, which it also tried at 24 other places. Another learned potential climbed from 32 copies of the lowest tops. DFT tried 4 of the lowest paths, and a lower one may exist. Moves between sites and conformers are taken to be faster than the step. One calculator jumped between all these structures, which is the likely cause of any warning on its trajectory's energy.", "known_errors": ["Against 15 barriers of small molecules on Ru, Rh, Ir and NiAl, derived from measurements (three are those of functionals that match molecular beams, one of them RPBE), the mean absolute error was 0.41 eV (46% of the mean size) in rev-vdW-DF2, 0.50 (55%) in r²SCAN+rVV10, 0.35 (39%) in optB88-vdW and 0.16 (18%) in RPBE. On average rev-vdW-DF2 put the 7 from the gas 0.56 eV (77%) too low, the 5 splittings on the surface 0.29 eV (31%) too low and the 3 recombinations 0.28 eV (22%) too high. In rev-vdW-DF2, 29 differences between them of over 0.2 eV (0.87 on average) were 58% off, and 86% had the right sign. So rev-vdW-DF2 missed our pass mark (0.2 eV and 25%, with differences under 50% off and 85% right in sign). RPBE met it. Trends between faces are barely tested. No measured case had a halogen, a precursor or a large ligand, or was on Mo or a silicide.", "A random 162 steps were searched again on PET-MAD alone, about three times as hard and from another seed. In rev-vdW-DF2 its top was over 0.1 eV lower (about 14% of a typical barrier) in 24, and that much higher in 11. Only 10 of the lower ones were converged saddles that lead to the products, and those were at most 0.5 eV lower.", "As a test of the program alone, VASP made r²SCAN+rVV10 single points on the same structures for 1099 steps of smaller fragments without spin. Its barriers differed from our DFT code's by a mean 0.004 eV (0.6% of their mean size), and by at most 0.03."], "outcome": "The top is a saddle that was converged on DFT's forces, with a negative curvature along its mode. DFT relaxations from its two sides gave the structures before and after it. Those could stop at 0.05 eV/Å, so either may be a shelf and no true minimum.", "top_above_the_reactants_eV": {"rev-vdW-DF2": 1.22, "r²SCAN+rVV10": 1.15, "optB88-vdW": 1.26, "RPBE": 1.18, "range": "0.11 eV, 9% of their mean size (0.11 eV without RPBE)"}, "top_above_the_free_molecule_eV": {"rev-vdW-DF2": -1.23, "r²SCAN+rVV10": -1.41, "optB88-vdW": -1.26, "RPBE": -0.54, "range": "0.87 eV, 78% of their mean size (0.18 eV without RPBE)", "signs": "agree"}, "reaction_energy_eV": {"rev-vdW-DF2": 0.2, "r²SCAN+rVV10": 0.14, "optB88-vdW": 0.18, "RPBE": 0.28, "range": "0.14 eV, 70% of their mean size (0.06 eV without RPBE)", "signs": "agree"}, "rates": {"about": "By transition-state theory, at kT/h over the highest in free energy of the top and the two sides, with no tunnelling, diffusion or count of equivalent paths. Where two fragments meet, a constant is per site, and is to be multiplied by both coverages. The adsorbate's atoms vibrate harmonically on a rigid slab, with imaginary modes and those under 50 cm⁻¹ raised to that, which understates the entropy of what is loosely bound.", "°C": [200, 300, 400], "forward": {"rev-vdW-DF2_zero_point_change_to_the_top_eV": -0.16, "rev-vdW-DF2_prefactor_over_the_top_at_300_°C_per_s": "3.1e+13", "log10_rate_constant_per_s": {"rev-vdW-DF2": [2.0, 4.1, 5.6], "r²SCAN+rVV10": [2.8, 4.8, 6.1], "optB88-vdW": [1.7, 3.8, 5.4], "RPBE": [2.5, 4.5, 5.9], "range": [1.1, 1.0, 0.7], "range_without_RPBE": [1.1, 1.0, 0.7]}}, "backward": {"rev-vdW-DF2_zero_point_change_to_the_top_eV": -0.05, "rev-vdW-DF2_prefactor_over_the_top_at_300_°C_per_s": "2.1e+13", "log10_rate_constant_per_s": {"rev-vdW-DF2": [2.8, 4.7, 6.0], "r²SCAN+rVV10": [3.0, 4.8, 6.1], "optB88-vdW": [2.2, 4.2, 5.6], "RPBE": [4.2, 5.8, 7.0], "range": [2.0, 1.6, 1.4], "range_without_RPBE": [0.8, 0.6, 0.5]}}, "from_the_gas": {"about": "Of an ideal gas that is trapped at every collision, and then either leaves or takes this step, on 15 sites a nm².", "collisions_per_site_and_s_at_10_Pa": [16000.0, 14000.0, 13000.0], "log10_chance_per_collision": {"rev-vdW-DF2": [0.0, 0.0, 0.0], "r²SCAN+rVV10": [0.0, 0.0, 0.0], "optB88-vdW": [0.0, 0.0, 0.0], "RPBE": [0.0, 0.0, 0.0], "range": [0.0, 0.0, 0.0], "range_without_RPBE": [0.0, 0.0, 0.0]}}}, "in_rev-vdW-DF2": {"apart": {"HCN*": "C to 2 Al; N to 2 Al", "CN*": "C to 2 Al and 1 Ni; N to 2 Al", "H*": "H to 1 Al"}, "along_the_path": {"before": {"eV_against_the_top_on_the_structures_mesh": -1.23, "parting_C1–H2_Å": 1.1, "bonded": "C to 2 Al; N to 2 Al"}, "top": {"eV_against_the_top_on_the_structures_mesh": 0.0, "parting_C1–H2_Å": 1.81, "bonded": "C to 3 Al; H to 1 Al; N to 2 Al"}, "after": {"eV_against_the_top_on_the_structures_mesh": -0.7, "parting_C1–H2_Å": 3.06, "bonded": "C to 2 Al; H to 1 Al; N to 1 Al"}}, "at_the_top": {"bonds_to_the_slab_Å": {"C1–Al(s)": [2.02, 2.42, 2.55], "H2–Al(s)": [1.66], "N3–Al(s)": [2.04, 2.07]}, "own_bonds_Å": {"C1–N3": 1.26}, "bader_charge_e": -2.14, "bader_charges_e": {"C1": 0.08, "H2": -0.55, "N3": -1.67}, "work_function_eV": {"clean": 4.22, "with_it": 4.34}, "largest_move_of_a_slab_atom_Å": 0.19, "wavenumbers_cm-1": "563i 160 251 313 372 446 686 1454 1570", "structure_Å": "C1 0.00 0.00 1.23; H2 0.05 -1.77 1.59; N3 -1.16 0.44 1.41; Al(s) 0.00 -2.23 0.00; Al(s) -0.90 1.86 -0.03; Al(s) 1.59 0.22 0.01; Al(s) -2.43 -0.47 0.05"}}, "notes": ["No barrier was sought between the gas and its adsorbed state."], "run_times": ["a search for a fragment's poses with the learned potential PET-MAD (87 atoms): 126 s on 16 vCPUs (AMD EPYC).", "a search for a step's saddles with the learned potential PET-MAD (87 atoms): 889 s on 16 vCPUs (Intel Xeon).", "rev-vdW-DF2 search for a saddle and its ends in our DFT code, with the learned potential PET-MAD choosing the steps, 2 runs (87 atoms): 724 to 793 s each on 16 vCPUs (AMD EPYC, Intel Xeon).", "rev-vdW-DF2 relaxation of a slab in our DFT code (84 atoms): 53 s on 16 vCPUs (Intel Xeon).", "rev-vdW-DF2 single point on a slab in our DFT code, with a search for lower electronic states, 3 runs (84 to 87 atoms): 25 to 516 s each on 16 vCPUs (AMD EPYC, Intel Xeon).", "r²SCAN+rVV10 single point on a slab in our DFT code, with a search for lower electronic states, 2 runs (84 to 87 atoms): 111 to 214 s each on 16 vCPUs (AMD EPYC, Intel Xeon).", "optB88-vdW single point on a slab in our DFT code, with a search for lower electronic states, 2 runs (84 to 87 atoms): 37 to 73 s each on 16 vCPUs (AMD EPYC, Intel Xeon).", "RPBE single point on a slab in our DFT code, with a search for lower electronic states, 2 runs (84 to 87 atoms): 58 to 68 s each on 16 vCPUs (Intel Xeon).", "searches for saddles and their ends with a learned potential, and not DFT (87 atoms): 33 s on one shared H100.", "rev-vdW-DF2 force constants of an adsorbate by finite differences in our DFT code (87 atoms): 762 s on 16 vCPUs (AMD EPYC)."]}